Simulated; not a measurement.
{"material": "amorphous Al₅₅Hf₂₄Si₂₁ oxynitride with 28% N", "nominal_atomic_percent": {"Al": 21.88, "Hf": 9.55, "N": 16.86, "O": 43.35, "Si": 8.36}, "how_its_cells_were_made": "The learned potential PET-MAD-S 1.6 cooled 6 melts of about 100 atoms (starting temperature 4000 to 4500 K) at 88 to 99 K/ps, with its pressure corrected to DFT's, to 45% of their starting temperature, and then to 300 K in a few ps. VASP, in r²SCAN+rVV10 without spin, then relaxed each glass's atoms and volume at 0 K. Springs kept the hot anions from pairing. So fast a quench leaves more disorder than a real glass has, and the composition may really crystallise or unmix.", "cell": "Number 4 of 6. One cell's values scatter about the glass's.", "atoms_in_the_cell": {"Al": 23, "Hf": 10, "N": 17, "O": 45, "Si": 8}, "structure": {"method": "A learned potential's quench, last relaxed in r²SCAN+rVV10 by our DFT code.", "cubic_cell_side_angstrom": 10.795, "positions_angstrom": {"Al": [[4.43, 5.46, 2.47], [5.85, 7.97, 0.97], [2.45, 5.71, 0.05], [0.48, 9.48, 0.1], [10.5, 6.23, 0.39], [6.08, 2.47, 0.65], [4.92, 4.64, 9.25], [4.28, 7.59, 9.05], [2.1, 4.66, 3.16], [7.17, 5.65, 0.59], [7.25, 8.14, 3.78], [5.37, 2.86, 6.85], [0.36, 1.79, 1.01], [3.86, 6.64, 5.23], [2.31, 10.2, 8.75], [10.34, 0.78, 9.54], [9.93, 7.81, 8.69], [10.59, 0.7, 6.53], [3.59, 3.01, 0.97], [9.26, 5.43, 7.22], [0.59, 3.68, 8.95], [5.97, 7.61, 6.38], [2.81, 1.66, 7.37]], "Hf": [[4.41, 9.68, 3.75], [4.74, 2.33, 4.04], [6.97, 4.82, 4.66], [5.68, 0.51, 9.07], [9.87, 5.99, 3.48], [8.33, 2.48, 6.96], [10.13, 2.7, 3.87], [9.51, 8.43, 5.58], [10.19, 10.3, 3.08], [1.79, 7.83, 2.82]], "N": [[0.58, 1.28, 2.92], [4.7, 8.64, 10.51], [2.8, 3.05, 3.68], [3.71, 0.59, 8.64], [8.4, 9.52, 3.77], [1.65, 0.24, 6.83], [9.38, 9.09, 7.48], [8.97, 5.56, 1.18], [3.05, 4.68, 1.43], [7.99, 0.47, 6.02], [3.11, 6.23, 3.62], [8.59, 4.06, 3.48], [5.81, 7.34, 8.13], [9.33, 0.96, 8.07], [8.63, 6.55, 8.52], [10.69, 10.28, 5.07], [3.45, 8.97, 2.2]], "O": [[1.03, 8.39, 6.33], [0.58, 9.22, 1.85], [1.87, 2.99, 8.01], [0.44, 4.47, 3.81], [6.95, 10.04, 8.28], [10.28, 0.24, 0.49], [3.43, 0.67, 3.49], [5.68, 6.22, 1.48], [8.7, 1.18, 3.51], [2.4, 9.27, 4.45], [7.2, 7.42, 10.68], [0.52, 10.15, 9.16], [4.83, 4.23, 7.63], [4.65, 8.35, 5.35], [4.78, 3.28, 10.42], [6.54, 5.28, 9.72], [0.57, 6.29, 1.99], [4.92, 2.25, 1.93], [6.03, 0.36, 4.02], [10.42, 7.91, 10.44], [2.27, 9.84, 10.64], [4.05, 2.0, 6.08], [9.89, 3.94, 8.0], [7.94, 4.47, 6.44], [7.39, 8.15, 5.59], [0.85, 5.1, 10.25], [0.54, 6.79, 8.14], [6.01, 8.62, 2.64], [6.36, 2.91, 5.36], [10.69, 7.85, 3.87], [2.34, 7.39, 0.62], [2.77, 8.38, 8.33], [10.11, 2.28, 5.8], [2.82, 6.44, 6.6], [2.24, 1.89, 1.22], [7.82, 6.52, 3.59], [6.53, 0.99, 10.75], [7.26, 3.72, 1.03], [5.56, 6.08, 5.48], [5.37, 4.31, 3.47], [0.27, 2.3, 10.07], [6.51, 2.04, 7.96], [9.71, 6.32, 5.68], [3.72, 5.93, 9.61], [9.9, 2.93, 1.58]], "Si": [[1.8, 7.39, 7.36], [8.31, 10.4, 7.49], [3.28, 8.8, 0.57], [8.71, 3.99, 1.77], [1.44, 9.83, 5.64], [7.66, 0.2, 4.38], [7.09, 6.78, 9.07], [2.23, 1.65, 2.95]]}}, "density": {"method": "The volume that VASP's r²SCAN+rVV10 gave after the learned potential's quench.", "known_error": "It was 4% from the measured density (root mean square) in 45 oxide glasses and dense films.", "g_per_cm3": 4.74}, "thermal_conductivity": {"method": "Calculated by the harmonic theory of Allen and Feldman, in r²SCAN+rVV10 without spin, by our plane-wave PAW DFT code. That relaxed the cell's atoms again at its volume, to 0.003 eV/Å, and found its force constants by perturbation theory, at 500 eV and Γ. They were interpolated to 4×4×4 wavevectors, with the long-ranged forces of the Born charges. A mode's diffusivity sums its couplings to the others by the heat flux, and we gave that sum's delta function a Gaussian's standard deviation of 1.4 meV, which is four spacings of the lower half of the modes. The modes have Bose–Einstein statistics, and the structure is frozen at every temperature. Anharmonicity, the long free paths of sound waves, any electrons' heat and a film's interfaces are left out.", "known_error": "It usually reads low, and it failed its check on films. For about 55 bulk oxide glasses at room temperature, it gave a median 0.8 of the measured value, and 0.65 to 1.1 for eight in ten. About a quarter of those were measured as diffusivities, which we multiplied by our own heat capacities. For 19 oxide and nitride films the median was 0.8 too, but that range was 0.5 to 1.6, and it predicted the changes between one laboratory's films no better than assuming none. In–Zn and In–Ga–Zn oxides read 0.45 to 0.75, and no oxide of Hf or Zr could be checked. Other temperatures are nearly unchecked, and the cold values can be much lower still, as Si₃N₄'s was at 100 K.", "at_300_k_w_per_m_k": 0.88, "along_x_y_and_z_at_300_k_w_per_m_k": [0.996, 0.796, 0.849], "by_temperature_w_per_m_k": {"100 K": 0.357, "150 K": 0.543, "200 K": 0.688, "250 K": 0.798, "300 K": 0.88, "400 K": 0.988, "500 K": 1.05, "600 K": 1.09}}, "dielectric_response": {"method": "Perturbation theory in r²SCAN+rVV10 by our DFT code, on a shifted 2×2×2 mesh, with the ions' part from the harmonic modes at Γ. One soft mode can dominate that part in a cell.", "known_error": "These weren't themselves checked against measurements. In 356 oxide cells both constants were a median 2% above those of a method in VASP, whose static constant erred by about 25% against measured oxides. That one was 1.6 to 1.8 times too high for five of nine films with much La or Zr, and only 0.4 to 0.6 of the four highest measured constants, those of Nb₂O₅, SrTa₂O₆, LaLuO₃ and a bismuth borate.", "electronic_dielectric_constant": 3.47, "static_dielectric_constant": 9.52, "mean_born_charges_e": {"Al": 2.78, "Hf": 4.48, "N": -2.39, "O": -2.05, "Si": 3.04}}, "run_times": ["r²SCAN+rVV10 relaxation, perturbation theory with a field and Allen–Feldman sums in our DFT code (103 atoms): 520 s on 16 vCPUs (AMD EPYC)."]}